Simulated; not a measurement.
{"what": "the Hf 4f and O 1s XPS lines at a defect", "defect": "a vacancy of O", "place": "3.2 Å into the amorphous HfO₂ from interface 2, the lower (001) face of Si under HfO₂", "stack": "HfO₂ on Si(001)", "series": ["XPS lines: the O vacancy in a stack of HfO₂ on Si(001), by its depth at interface 2, the lower (001) face of Si under HfO₂"], "model": "The clean cell has 237 atoms and is 10.9 × 10.9 Å in the plane. It repeats 17 Å of Si and 14 Å of amorphous HfO₂, with no vacuum. The cell is a periodic stack of 17 Å of Si(001), at its own r²SCAN lattice in the plane, and 14 Å of amorphous HfO₂, of about 10.0 g/cm³. The channel's two faces have 24 Si–O and 4 Si–H bonds, and 2 Si–Si between their own atoms. The film has just enough oxygen to close every shell. The learned potentials NEP89 and PET-MAD melted the film and cooled it over about 160 ps, with restraints that kept the faces' chosen bonds, the layers and a small dipole, and kept it from crystallising. It was chosen from several such quenches for a clean gap and a weak field in the channel, in r²SCAN. r²SCAN made and undid 24 defects in it, to let it settle, and relaxed its atoms and its period. A real interface has many local structures, and this is only one model.", "method": "XPS binding energies by ΔSCF in VASP 6.6.1, with plane waves to 420 eV and PAW potentials, in the screened hybrid HSE06, the meta-GGA r²SCAN and the GGA PBEsol, each self-consistent. A binding energy is the total energy with one core electron taken from one atom, less the ground state's, with the atoms held. The valence electrons relax about the hole. The hole is spherical and has no spin, and the other core electrons are frozen, so there are no multiplets, spin–orbit splittings, satellites or widths. The structures were relaxed beforehand in our DFT code's HSE06. The runs have the one k-point (¼, ¼, ¼). The electron leaves the cell, and the hole's periodic images are removed by this study's own solution of Komsa and Pasquarello's model, with the layers' calculated optical permittivities. That leaves a lone hole at its nearest interface, with the thick layer on each side going on for ever, and with any layer of under 8.5 Å between them as it is. No layer has free carriers. The defect has the lowest form that a search found near its site, from starts that were built by rule or proposed by learned potentials. It's named as it was built, and its bonds show what it became. Only a few of the added and near atoms have a hole. Most near ones were picked for a bond to an added atom or for the largest change of their potential in our DFT code, so they aren't typical. Each charge has the spin that a search for lower electronic states found in our DFT code, and keeps it with the hole. Of the charges that stayed at the defect, those given are up to three that HSE06 has lowest as the Fermi level crosses the gap of Si, with the one at its top, and the neutral one of a bare O vacancy. None under −4 was tried, and those over +4 only for some impurities and added protons. The defect's own images are removed by that model too, with static permittivities, and its cell is lined up with the clean stack at the far atoms. The PAW files are H, Hf_sv_GW, O and Si_GW. VASP's warning from BRMIX comes once, as a charged cell's run starts from neutral atoms' densities, and is harmless there. Where mixing didn't settle, a run went on by direct minimisation, and any error from FEXCP is that first try's.", "known_errors": "Against measurements, this study's HSE06 values (r²SCAN's at metals) were off on average by 0.32 eV (28.4%) in 55 shifts of atoms at interfaces or defects (with the right sign in 50 of the 51 of 0.3 eV or more), 0.33 eV (12.1%) in 16 shifts between layers (with the right sign in 16 of the 16 of 0.3 eV or more) and 0.42 eV (42% of a typical shift of 1 eV) in 38 lines counted from another element's or from a metal's Fermi level. Our marks are 25% with nine right signs in ten for each of the first two groups, and 0.5 eV for the third. By those, the first misses. Without GeO₂'s values, whose miss led us to change Ge's PAW file, the first group was 0.29 eV (26.6%) off, and the first misses. 49 more measured values have no calculated one. A measured peak's assignment to a bonding is itself often inferred, and some were measured on another shell, as Ga's and Ge's 3d. Of the shifts in the first two groups, O's 12 were 0.50 eV (32.1%) off. As a test of the frozen core, HSE06's shifts between gas molecules were set against all-electron ΔSCF in PySCF: Hf 4f was, on average over 3 shifts, 0.29 eV (21%) too large; O 1s was, on average over 15 shifts, 0.02 eV (1%) off. In r²SCAN, a cell of twice the area moved six shifts in three clean stacks by up to 0.04 eV (4% of a shift of 1 eV), and a 4 × 4 mesh of k-points by up to 0.01. A shift between two layers includes this model's interface dipole. Its error can only be judged from the band offsets, which have the functional's own error too. In our DFT code's HSE06 its barrier for holes from Si into amorphous HfO₂, as a mean over its interfaces, is 0.20 eV (8%) under the median of 6 laboratories' measurements, which span 0.6 eV. Over this study's defects the size checks average 0.02, 0.03 and 0.07 eV at charges 0, ±1 and ±2 (about 9, 3 and 6% of the initial-state changes), though far-reaching forms have none. At ±3 and ±4, where few have one, the correction for the defect's images averages 0.4 eV (25%). No higher charge has one, so those are the least sure. ", "notes": ["The Fermi levels given are this cell's. With the changes of HSE06's energies in a cell of twice the area, another charge is the lowest over 15% of the gap.", "An unpaired electron splits the lines of the atoms that it lies on, and the values are of the mean.", "A hole and its periodic images can pull an empty level under the filled ones, and the lowest state then has electrons in that level, which sudden photoemission need not put there. Where that happened or was likely, or the run didn't settle, the value is instead that of the state which direct minimisation reaches from the ground state's orbitals, with no empty bands, of which VASP warns. That is so in r²SCAN and PBEsol for Hf215 in the clean stack and Hf235 in the clean stack, and in PBEsol for Hf213 in the clean stack.", "No value is given where a run didn't converge or gave no result. That is so in HSE06 for Hf213 in charge +2, O167 in charge +2 and Hf213 in charge +1.", "No value is given where the hole pulls an empty level under the filled ones, and draws electrons into it, which sudden photoemission need not do. That is so in r²SCAN and PBEsol for Hf213 in charge +2, O181 in charge +2, O167 in charge +2 and Hf213 in charge +1, and in PBEsol for O167 in charge +1."], "conventions": "A shift is positive where the binding energy is higher, and counts from a layer's mean line in the clean stack: Hf 4f and O 1s from that of the amorphous HfO₂. A mean line is that of the layer's regular inner atoms, with their mean initial state and the mean screening of up to three of them. A shift's initial-state part is that of the core's Kohn–Sham level in the ground state, and its final-state part is the rest, which comes from how the hole is screened. Each binding energy is calculated as a difference from the same line in a gas, and put on an absolute scale by the measured O 1s at 539.9 eV in H₂O (as given in Huang, J. Chem. Theory Comput., 20, 7990, 2024). A shift uses no measured value. The valence edge of Si is its bulk's, at the layer's middle in the clean stack, in each functional's own bands, and a crystal's includes spin–orbit coupling. Its distance from this cell's last filled level is our DFT code's, with r²SCAN's for PBEsol. A measurement from the Fermi level is higher by that level's height over the edge. An IAO charge is an atom's charge in our DFT code's intrinsic atomic orbitals, in HSE06, without the hole. Atoms keep their numbers in the clean stack. A depth counts from the plane that divides two layers, which an interface's own atoms can lie on either side of. Interface 1 is the upper (001) face of Si under HfO₂. Interface 2 is the lower (001) face of Si under HfO₂. Added atoms follow the last. A change is an atom's binding energy with the defect, less its own in the clean stack. Places in Å count from the defect's centre, with z across the layers. In the model of the images the defect is three Gaussian charges of either sign, at that centre and 4 Å above and below it, which add up to its own and are fitted to the far atoms' levels. A size check is what a cell of twice the area, relaxed again, would add to a line's initial-state part, going by the potential at that atom in our DFT code's HSE06. The values don't include it.", "mean_lines_of_the_clean_stack": [{"line": "Hf 4f", "layer": "amorphous HfO₂", "inner_atoms": 27, "of_which_a_hole_counts_in_the_mean": 3, "shift_eV": "the zero", "Hf 4f binding energy from the valence edge of Si, less that of gaseous HfF₄ from the vacuum, eV": {"HSE06": -9.03, "r²SCAN": -8.69, "PBEsol": -8.5}, "standard_deviation_of_their_initial_state_shifts_in_PBEsol_eV": 0.25, "slope_of_the_layer's_initial_state_shifts_along_z_in_PBEsol_eV_per_nm": 0.28, "part of the line that is screening by the other layers, in the continuum model, eV": -0.06}, {"line": "O 1s", "layer": "amorphous HfO₂", "inner_atoms": 57, "of_which_a_hole_counts_in_the_mean": 3, "shift_eV": "the zero", "O 1s binding energy from the valence edge of Si, eV": {"HSE06": 529.99, "r²SCAN": 530.26, "PBEsol": 530.58}, "standard_deviation_of_their_initial_state_shifts_in_PBEsol_eV": 0.27, "slope_of_the_layer's_initial_state_shifts_along_z_in_PBEsol_eV_per_nm": 0.28, "part of the line that is screening by the other layers, in the continuum model, eV": -0.06}], "the_same_atoms_in_the_clean_stack": [{"atom": "Hf213", "place": "3.0 Å into the amorphous HfO₂ from interface 2", "bonds_angstrom": {"O119": 1.996, "O175": 2.048, "O167": 2.104, "O230": 2.137, "O202": 2.151, "O222": 2.242}, "iao_charge": 1.59, "Hf 4f shift, eV": {"HSE06": 0.07, "r²SCAN": 0.04, "PBEsol": 0.04}, "parts_of_PBEsol's_shift_eV": {"initial_state": 0.11, "final_state": -0.07}}, {"atom": "O181", "place": "2.5 Å into the amorphous HfO₂ from interface 2", "bonds_angstrom": {"Hf153": 1.979, "Hf211": 1.992}, "bond_angles_degrees": [128], "iao_charge": -0.78, "O 1s shift, eV": {"HSE06": -0.43, "r²SCAN": -0.4, "PBEsol": -0.42}, "parts_of_PBEsol's_shift_eV": {"initial_state": -0.21, "final_state": -0.21}}, {"atom": "O167", "place": "3.8 Å into the amorphous HfO₂ from interface 2", "bonds_angstrom": {"Hf223": 1.995, "Hf212": 2.103, "Hf213": 2.104}, "bond_angles_degrees": [104, 107, 143], "iao_charge": -0.72, "O 1s shift, eV": {"HSE06": 0.37, "r²SCAN": 0.38, "PBEsol": 0.37}, "parts_of_PBEsol's_shift_eV": {"initial_state": 0.34, "final_state": 0.03}}], "with_the_defect": [{"charge": "+2", "net_spin_moment_mu_B": 0, "Fermi levels at which our DFT code's HSE06 has it lowest of the charges that stayed at the defect, in eV over the valence edge of Si where that layer comes nearest, in a gap of 1.13 eV": [0.0, 0.31], "place": "3.2 Å into the amorphous HfO₂ from interface 2", "atoms_with_a_hole": [{"atom": "Hf213", "which": "2.3 Å from the defect's centre", "place": "3.0 Å into the amorphous HfO₂ from interface 2", "bonds_angstrom": {"O119": 1.969, "O230": 2.006, "O167": 2.021, "O202": 2.147, "O222": 2.154}, "iao_charge": 1.59, "size_check_eV": -0.11}, {"atom": "O181", "which": "4.2 Å from the defect's centre", "place": "2.5 Å into the amorphous HfO₂ from interface 2", "bonds_angstrom": {"Hf211": 1.848, "Hf153": 2.072}, "bond_angles_degrees": [126], "iao_charge": -0.69, "O 1s shift, eV": {"HSE06": 0.62}, "change_eV": {"HSE06": 1.05}, "size_check_eV": -0.07}, {"atom": "O167", "which": "2.5 Å from the defect's centre", "place": "3.8 Å into the amorphous HfO₂ from interface 2", "bonds_angstrom": {"Hf213": 2.021, "Hf223": 2.138, "Hf212": 2.145}, "bond_angles_degrees": [104, 125, 127], "iao_charge": -0.75, "size_check_eV": -0.05}], "near_atoms_angstrom": {"Hf213": [-1.72, -1.55, 0.17], "Hf211": [1.93, -1.33, 0.42], "O167": [-2.39, 0.18, -0.63], "O202": [0.21, -2.43, 0.49], "Hf212": [-1.14, 1.78, -1.33], "O184": [1.59, -1.52, -1.68], "O216": [-0.71, 0.26, -2.69], "O161": [0.9, 2.4, -1.12], "O119": [-1.99, -0.82, 1.98], "O155": [-1.06, 2.75, 0.51], "O131": [3.04, 0.13, -0.52], "O222": [-1.15, -2.39, -1.73], "O120": [1.23, 2.06, 2.13], "Hf143": [0.9, 3.39, 0.68], "Hf170": [0.23, -1.48, -3.25], "O123": [3.01, -0.34, 2.1], "O117": [-0.49, -2.31, 3.28], "O181": [3.1, -2.73, 0.69]}, "PBEsol's initial-state changes of the near atoms' lines, with no hole, eV": {"Hf213 4f": 0.76, "Hf211 4f": 0.46, "O167 1s": 0.88, "O202 1s": 0.73, "Hf212 4f": 0.42, "O184 1s": 0.26, "O216 1s": 0.56, "O161 1s": 0.72, "O119 1s": 0.57, "O155 1s": 0.53, "O131 1s": 0.33, "O222 1s": 0.51, "O120 1s": 0.41, "Hf143 4f": 0.6, "Hf170 4f": 0.5, "O123 1s": 0.5, "O117 1s": 0.15}}, {"charge": "+1", "net_spin_moment_mu_B": 1, "hirshfeld_spins_in_dft's_HSE06": {"Hf211": 0.26, "Hf212": 0.15, "Hf213": 0.34}, "Fermi levels at which our DFT code's HSE06 has it lowest of the charges that stayed at the defect, in eV over the valence edge of Si where that layer comes nearest, in a gap of 1.13 eV": [0.31, 1.06], "place": "3.2 Å into the amorphous HfO₂ from interface 2", "atoms_with_a_hole": [{"atom": "Hf213", "which": "2.1 Å from the defect's centre", "place": "3.0 Å into the amorphous HfO₂ from interface 2", "bonds_angstrom": {"O119": 1.975, "O167": 2.077, "O230": 2.09, "O202": 2.14, "O222": 2.187}, "iao_charge": 1.41, "size_check_eV": -0.06}, {"atom": "O181", "which": "4.1 Å from the defect's centre", "place": "2.4 Å into the amorphous HfO₂ from interface 2", "bonds_angstrom": {"Hf211": 1.898, "Hf153": 2.031}, "bond_angles_degrees": [127], "iao_charge": -0.74, "O 1s shift, eV": {"HSE06": 0.09, "r²SCAN": 0.12, "PBEsol": 0.08}, "parts_of_PBEsol's_shift_eV": {"initial_state": 0.38, "final_state": -0.3}, "change_eV": {"HSE06": 0.52, "r²SCAN": 0.51, "PBEsol": 0.5}, "parts_of_PBEsol's_change_eV": {"initial_state": 0.6, "final_state": -0.1}, "size_check_eV": -0.08}, {"atom": "O167", "which": "2.5 Å from the defect's centre", "place": "3.8 Å into the amorphous HfO₂ from interface 2", "bonds_angstrom": {"Hf223": 2.045, "Hf213": 2.077, "Hf212": 2.111}, "bond_angles_degrees": [106, 114, 135], "iao_charge": -0.73, "O 1s shift, eV": {"HSE06": 0.72, "r²SCAN": 0.71}, "change_eV": {"HSE06": 0.35, "r²SCAN": 0.33}, "size_check_eV": -0.02}], "near_atoms_angstrom": {"Hf213": [-1.56, -1.46, 0.15], "Hf211": [1.81, -1.27, 0.35], "Hf212": [-1.05, 1.71, -1.29], "O167": [-2.44, 0.25, -0.65], "O202": [0.22, -2.59, 0.45], "O184": [1.59, -1.56, -1.71], "O216": [-0.72, 0.23, -2.74], "O161": [0.99, 2.43, -1.19], "O119": [-2.01, -0.84, 1.97], "O155": [-0.97, 2.74, 0.51], "O131": [3.04, 0.11, -0.55], "O222": [-1.12, -2.38, -1.79], "O120": [1.29, 2.15, 2.18], "Hf143": [1.0, 3.38, 0.63], "Hf170": [0.22, -1.49, -3.26], "O123": [3.0, -0.29, 2.1], "O117": [-0.48, -2.31, 3.27], "O181": [3.02, -2.68, 0.72]}, "PBEsol's initial-state changes of the near atoms' lines, with no hole, eV": {"Hf213 4f": 0.4, "Hf211 4f": 0.34, "Hf212 4f": 0.15, "O167 1s": 0.44, "O202 1s": 0.42, "O184 1s": 0.17, "O216 1s": 0.31, "O161 1s": 0.36, "O119 1s": 0.33, "O155 1s": 0.25, "O131 1s": 0.18, "O222 1s": 0.27, "O120 1s": 0.21, "Hf143 4f": 0.27, "Hf170 4f": 0.27, "O123 1s": 0.25, "O117 1s": 0.08}}, {"charge": "0", "net_spin_moment_mu_B": 0, "Fermi levels at which our DFT code's HSE06 has it lowest of the charges that stayed at the defect, in eV over the valence edge of Si where that layer comes nearest, in a gap of 1.13 eV": [1.06, 1.13], "place": "3.2 Å into the amorphous HfO₂ from interface 2", "atoms_with_a_hole": [{"atom": "Hf213", "which": "2.1 Å from the defect's centre", "place": "3.0 Å into the amorphous HfO₂ from interface 2", "bonds_angstrom": {"O119": 1.987, "O202": 2.105, "O167": 2.121, "O230": 2.192, "O222": 2.236}, "iao_charge": 1.26, "Hf 4f shift, eV": {"HSE06": -0.66, "r²SCAN": -0.63, "PBEsol": -0.5}, "parts_of_PBEsol's_shift_eV": {"initial_state": 0.02, "final_state": -0.52}, "change_eV": {"HSE06": -0.73, "r²SCAN": -0.67, "PBEsol": -0.54}, "parts_of_PBEsol's_change_eV": {"initial_state": -0.09, "final_state": -0.45}, "size_check_eV": -0.02}, {"atom": "O181", "which": "4.0 Å from the defect's centre", "place": "2.4 Å into the amorphous HfO₂ from interface 2", "bonds_angstrom": {"Hf211": 1.961, "Hf153": 1.989}, "bond_angles_degrees": [128], "iao_charge": -0.78, "O 1s shift, eV": {"HSE06": -0.43, "r²SCAN": -0.39, "PBEsol": -0.38}, "parts_of_PBEsol's_shift_eV": {"initial_state": -0.05, "final_state": -0.33}, "change_eV": {"HSE06": 0.0, "r²SCAN": 0.01, "PBEsol": 0.04}, "parts_of_PBEsol's_change_eV": {"initial_state": 0.16, "final_state": -0.12}, "size_check_eV": 0.02}, {"atom": "O167", "which": "2.6 Å from the defect's centre", "place": "3.8 Å into the amorphous HfO₂ from interface 2", "bonds_angstrom": {"Hf223": 1.997, "Hf212": 2.078, "Hf213": 2.121}, "bond_angles_degrees": [107, 107, 140], "iao_charge": -0.71, "O 1s shift, eV": {"HSE06": 0.32, "r²SCAN": 0.34, "PBEsol": 0.34}, "parts_of_PBEsol's_shift_eV": {"initial_state": 0.43, "final_state": -0.09}, "change_eV": {"HSE06": -0.05, "r²SCAN": -0.04, "PBEsol": -0.03}, "parts_of_PBEsol's_change_eV": {"initial_state": 0.09, "final_state": -0.12}, "size_check_eV": -0.02}], "near_atoms_angstrom": {"Hf213": [-1.47, -1.43, 0.17], "Hf211": [1.72, -1.21, 0.22], "Hf212": [-0.99, 1.62, -1.23], "O167": [-2.45, 0.26, -0.65], "O202": [0.22, -2.66, 0.42], "O184": [1.62, -1.61, -1.76], "O216": [-0.76, 0.19, -2.79], "O161": [1.04, 2.45, -1.21], "O155": [-0.93, 2.73, 0.53], "O119": [-2.05, -0.84, 1.97], "O131": [3.04, 0.12, -0.6], "O222": [-1.11, -2.4, -1.81], "O120": [1.33, 2.22, 2.21], "Hf143": [1.04, 3.37, 0.62], "Hf170": [0.2, -1.51, -3.26], "O123": [3.08, -0.18, 2.15], "O181": [2.96, -2.61, 0.79]}, "PBEsol's initial-state changes of the near atoms' lines, with no hole, eV": {"Hf213 4f": -0.09, "Hf211 4f": -0.01, "Hf212 4f": -0.13, "O167 1s": 0.09, "O202 1s": 0.14, "O184 1s": 0.13, "O216 1s": 0.05, "O161 1s": 0.08, "O155 1s": 0.03, "O119 1s": 0.06, "O131 1s": 0.05, "O222 1s": 0.05, "O120 1s": 0.0, "Hf143 4f": 0.02, "Hf170 4f": 0.08, "O123 1s": -0.11, "O181 1s": 0.16}}], "agreement_of_the_functionals_on_the_changes": {"margin": 0.1, "all methods": {"on_each_atom's_sign": {"agree": 3, "disagree": 0, "too_close_to_tell": 2}, "on_each_pair's_order": {"agree": 9, "disagree": 0, "too_close_to_tell": 1}}, "r²SCAN against HSE06": {"on_each_atom's_sign": {"agree": 3, "disagree": 0, "too_close_to_tell": 2}, "on_each_pair's_order": {"agree": 9, "disagree": 0, "too_close_to_tell": 1}, "mean_difference": 0.01, "mean_absolute_difference_as_percent_of_the_mean_size": 6.7, "mean_absolute_difference_in_changes_between_atoms_as_percent_of_their_mean_size": 6.2}, "PBEsol against HSE06": {"on_each_atom's_sign": {"agree": 2, "disagree": 0, "too_close_to_tell": 2}, "on_each_pair's_order": {"agree": 5, "disagree": 0, "too_close_to_tell": 1}, "mean_difference": 0.0575, "mean_absolute_difference_as_percent_of_the_mean_size": 20.8, "mean_absolute_difference_in_changes_between_atoms_as_percent_of_their_mean_size": 17.1}}, "median minutes for one hole on 32 CPUs, with each functional starting from the last one's orbitals": {"PBEsol": 7.2, "r²SCAN": 8.1, "HSE06": 34.2}, "run_times": ["single points of the ground state in VASP, in PBEsol, then r²SCAN, then HSE06, 4 runs (236 to 237 atoms): 1,989 to 6,530 s each on 32 vCPUs (AMD EPYC).", "single points with a core hole in VASP, in PBEsol, then r²SCAN, then HSE06, 18 runs (236 to 237 atoms): 1,988 to 11,223 s each on 32 vCPUs (AMD EPYC, Intel Xeon).", "single points with a core hole and no empty bands in VASP, from PBEsol's ground state, in PBEsol, then r²SCAN, 3 runs (236 to 237 atoms): 1,049 to 1,593 s each on 32 vCPUs (AMD EPYC).", "single points with a core hole and no empty bands in VASP, from PBEsol's ground state, in PBEsol (237 atoms): 770 s on 32 vCPUs (AMD EPYC).", "single points with a core hole in VASP, in PBEsol, then r²SCAN, 2 runs (236 atoms): 1,730 to 4,060 s each on 32 vCPUs (AMD EPYC, Intel Xeon)."]}